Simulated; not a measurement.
{"formula": "ZrAu9", "space_group": "C2/m", "property": "plasma frequency and Fermi velocity", "method": {"name": "r²SCAN", "program": "The DFT code and BoltzTraP2 26.3.1", "known_error": "In our tests on 28 metals, its plasma frequencies missed the measured ones by 13% in the median and were mostly too high, most of all in the magnets Fe and FeSn, at 1.7 and 2.6 times the measured."}, "notes": ["BoltzTraP2 interpolated the bands from 908 irreducible k-points. The sums over the Fermi surface are at 300 K, without spin–orbit coupling. The plasma frequency is Drude's, unscreened. All electrons are taken to have one mean free path λ, which isn't calculated. Correlations that make electrons heavier are left out."], "values": {"plasma_frequency_eV": 4.39, "rms_fermi_velocity_1e5_m_per_s": 6.1, "resistivity_times_mean_free_path_1e-16_ohm_m2": 17.0, "lowest_plasma_frequency_eV": 3.97, "highest_plasma_frequency_eV": 4.75, "resistivity_times_mean_free_path_along_best_axis_1e-16_ohm_m2": 15.8, "resistivity_times_mean_free_path_along_worst_axis_1e-16_ohm_m2": 19.1}, "structure": {"cell": {"a": 9.242, "b": 4.128, "c": 9.364, "beta": 91.85}, "sites": [["Zr", "2a", 0, 0, 0], ["Au", "2d", 0, 0.5, 0.5], ["Au", "4i", 0.0999, 0, 0.2998], ["Au", "4i", 0.2022, 0, 0.599], ["Au", "4i", 0.298, 0, 0.9022], ["Au", "4i", 0.4065, 0, 0.2002]], "relaxed_in": "r²SCAN", "starting_structure": "a calculated one, made by putting other elements into a structure from the Materials Project or the Crystallography Open Database and relaxing it with the learned potential PET-OMat"}, "ground_state": {"method": "r²SCAN", "program": "dft", "energy_above_hull_meV_per_atom": 23, "magnetic_order": "none"}, "notes_on_the_results": {"notes": ["The plasma frequency is 4.75 eV at 18° from a, 4.40 along b and 3.97 at 18° from the normal to the ab plane, with a root mean square of 4.39. On their own k-mesh, these sums have 0.35 states per eV and atom at the Fermi level.", "The resistivity times λ is 15.8 × 10⁻¹⁶ Ω m² at 11° from a, 16.5 along b and 19.1 at 11° from the normal to the ab plane, with a harmonic mean of 17.0."]}, "run_times": {"this_property": ["r²SCAN single point with band energies, 5 runs (10 atoms, 288 k-points): from 13 s (bands at 124 k-points) to 29 s (bands at 908 k-points) on 16 vCPUs (AMD EPYC), summing to 1.7 min.", "BoltzTraP2, band interpolation and Boltzmann transport, 3 runs (10 atoms): from 6 s (5 bands, 124 irreducible k-points) to 9 s (6 bands, 319 irreducible k-points) on 4 vCPUs (AMD EPYC), summing to 23 s.", "Together these used 29 vCPU-minutes."]}}